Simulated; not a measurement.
{"material": "Mo₀.₂₅W₀.₇₅S₂ on ZrSSe", "family": "stacked monolayers of transition-metal dichalcogenides", "design": {"first": "ZrSSe", "second": "Mo0.25W0.75S2"}, "what": "The band offsets of one monolayer on another. The barrier for an electron is the second sheet's conduction edge less the first's, and for a hole the first's valence edge less the second's. Where a sheet's two faces are of different elements, the one named last faces the other sheet. A polar sheet's free structure may be given either way up. No sheet's stability was tested. Structures are Cartesian, in Å.", "method": "Each free sheet is relaxed in r²SCAN+rVV10 within its structure type, after a rough relaxation in PBEsol. Its band edges against the vacuum are HSE06's, with r²SCAN's shift by spin–orbit coupling. A slightly strained common cell, relaxed in r²SCAN+rVV10, adds the dipole that joining makes. It stands for a twisted or incommensurate stack, on which the spacing and binding depend. The sheets' mixing of states and screening of each other are left out, as are excitons, and an alloy is one ordered cell. All is in VASP, without spin polarisation.", "check_against_measurements": {"summary": "Five measured barriers for electrons, all between dichalcogenides of Mo, W or Pt, were missed by 0.07 eV on average, and the difference between two that share a sheet by 0.13 eV, against 0.29 for predicting no change. Three are differences of excitons' energies that neglect their binding, so are probably too small (Baranowski 2017, Catanzaro 2023, Zhao 2024), one is converted from a valence offset (Li 2021, with Goryca 2019's gaps), and the only one from tunnelling spectra was missed by 0.26 eV (Zhang 2025). No polar sheet, no sheet of Zr, Hf or Pd, and no gap or binding energy was checked.", "properties": {"barrier for electrons": {"bar": "missed, with only five measured junctions and four independent changes, where it asks for six of each (their error in a change was 0.13 eV, against 0.29 for predicting none)", "least_change_taken_as_resolved": "0.3 eV"}}, "failed": {"barrier for holes": "an error in a change of 1.12 eV, against a bar of 0.35 and 1.07 for predicting no change, mostly through three doubtful measurements among nine"}}, "first": {"name": "ZrSSe", "formula": "ZrSeS", "structure_type": "octahedra, like CdI₂", "edges_against_the_facing_vacuum_eV": {"r2SCAN": {"valence": -6.253, "conduction": -5.174}, "HSE06": {"valence": -6.505, "conduction": -5.016}, "HSE06_with_spin_orbit_shift": {"valence": -6.389, "conduction": -5.012}}, "edges_in_this_cell's_zone": ["Γ", "M"], "gap_eV": 1.376, "least_direct_gap_eV": 1.981, "vacuum_rise_from_far_to_facing_side_eV": 0.084, "before_relaxing": {"symbols": ["S", "Zr", "Se"], "cell": [[3.6751, 0.0, 0.0], [-1.83755, 3.18273, 0.0], [0.0, 0.0, 17.151943]], "positions": [[-0.0, 2.12182, 7.0], [0.0, 0.0, 8.450097], [1.83755, 1.06091, 10.151943]]}, "relaxed": {"symbols": ["S", "Zr", "Se"], "cell": [[3.73564, 0.0, 0.0], [-1.86782, 3.235159, 0.0], [0.0, 0.0, 17.006284]], "positions": [[-0.0, 2.156773, 7.0], [-0.0, 0.0, 8.38677], [1.86782, 1.078386, 10.006284]]}}, "second": {"name": "Mo0.25W0.75S2", "formula": "MoW3S8", "structure_type": "trigonal prisms, with the metals ordered in a 2×2 cell", "edges_against_the_facing_vacuum_eV": {"r2SCAN": {"valence": -5.96, "conduction": -4.065}, "HSE06": {"valence": -6.17, "conduction": -3.912}, "HSE06_with_spin_orbit_shift": {"valence": -5.996, "conduction": -3.948}}, "edges_in_this_cell's_zone": ["K", "K"], "gap_eV": 2.048, "least_direct_gap_eV": 2.048, "vacuum_rise_from_far_to_facing_side_eV": -0.0, "before_relaxing": {"symbols": ["S", "Mo", "S", "S", "W", "S", "S", "W", "S", "S", "W", "S"], "cell": [[6.3142, 0.0, 0.0], [-3.1571, 5.468258, 0.0], [0.0, 0.0, 17.153204]], "positions": [[-0.0, 1.822753, 7.0], [0.0, 0.0, 8.576602], [-0.0, 1.822753, 10.153204], [-1.57855, 4.556881, 7.0], [-1.57855, 2.734129, 8.576602], [-1.57855, 4.556881, 10.153204], [3.1571, 1.822753, 7.0], [3.1571, 0.0, 8.576602], [3.1571, 1.822753, 10.153204], [1.57855, 4.556881, 7.0], [1.57855, 2.734129, 8.576602], [1.57855, 4.556881, 10.153204]]}, "relaxed": {"symbols": ["S", "Mo", "S", "S", "W", "S", "S", "W", "S", "S", "W", "S"], "cell": [[6.348721, 0.0, 0.0], [-3.17436, 5.498154, 0.0], [0.0, 0.0, 17.122658]], "positions": [[-0.0, 1.835131, 7.0], [-0.0, 0.0, 8.561329], [-0.0, 1.835131, 10.122658], [-1.58509, 4.580588, 7.0], [-1.58176, 2.752206, 8.561329], [-1.58509, 4.580588, 10.122658], [3.17436, 1.832718, 7.002283], [-0.0, 5.491895, 8.561329], [3.17436, 1.832718, 10.120376], [1.58509, 4.580588, 7.0], [1.58176, 2.752206, 8.561329], [1.58509, 4.580588, 10.122658]]}}, "alignment": "type II, with electrons in ZrSSe and holes in Mo₀.₂₅W₀.₇₅S₂, 1.04 eV apart", "barriers_from_first_into_second_eV": {"electron": 1.006, "hole": -0.335}, "stack": {"principal_strains": [[-0.0282, -0.0282], [0.0308, 0.0308]], "spacing_A": 3.374, "rigid_binding_meV_per_A2": 15.86, "rise_of_second_sheet_by_the_dipole_eV": -0.058, "before_relaxing": {"symbols": ["S", "Zr", "Se", "S", "Zr", "Se", "S", "Zr", "Se", "S", "Zr", "Se", "S", "Zr", "Se", "S", "Zr", "Se", "S", "Zr", "Se", "S", "Zr", "Se", "S", "Zr", "Se", "S", "Zr", "Se", "S", "Zr", "Se", "S", "Zr", "Se", "S", "Zr", "Se", "S", "Mo", "S", "S", "W", "S", "S", "W", "S", "S", "W", "S", "S", "Mo", "S", "S", "W", "S", "S", "W", "S", "S", "W", "S", "S", "Mo", "S", "S", "W", "S", "S", "W", "S", "S", "W", "S", "S", "Mo", "S", "S", "W", "S", "S", "W", "S", "S", "W", "S"], "cell": [[13.088929, 0.0, 0.0], [-6.544465, 11.335345, 0.0], [0.0, 0.0, 23.467942]], "positions": [[-1.510261, 9.010146, 7.0], [-3.020522, 10.463395, 8.38677], [-3.523943, 8.428847, 10.006284], [2.013681, 8.138196, 7.0], [0.50342, 9.591446, 8.38677], [-0.0, 7.556897, 10.006284], [5.537624, 7.266247, 7.0], [4.027362, 8.719496, 8.38677], [3.523942, 6.684947, 10.006284], [9.061566, 6.394297, 7.0], [7.551305, 7.847547, 8.38677], [7.047884, 5.812998, 10.006284], [-0.50342, 5.522347, 7.0], [-2.013681, 6.975597, 8.38677], [-2.517102, 4.941048, 10.006284], [3.020522, 4.650398, 7.0], [1.510261, 6.103647, 8.38677], [1.00684, 4.069098, 10.006284], [6.544464, 3.778448, 7.0], [5.034203, 5.231698, 8.38677], [4.530783, 3.197149, 10.006284], [10.068407, 2.906498, 7.0], [8.558146, 4.359748, 8.38677], [8.054725, 2.325199, 10.006284], [0.503421, 2.034549, 7.0], [-1.006841, 3.487798, 8.38677], [11.578667, 1.45325, 10.006284], [4.027363, 1.162599, 7.0], [2.517102, 2.615849, 8.38677], [2.013681, 0.5813, 10.006284], [7.551305, 0.29065, 7.0], [6.041044, 1.743899, 8.38677], [-1.006841, 11.044695, 10.006284], [4.530783, 10.754045, 7.0], [9.564986, 0.87195, 8.38677], [2.517101, 10.172746, 10.006284], [-5.034203, 9.882095, 7.0], [0.0, 0.0, 8.38677], [6.041044, 9.300796, 10.006284], [-1.323962, 4.891817, 16.467942], [-2.962232, 5.837673, 14.906613], [-1.323962, 4.891817, 13.345284], [1.943961, 4.891817, 16.467942], [0.31, 5.831221, 14.906613], [1.943961, 4.891817, 13.345284], [10.126697, 2.059225, 16.465659], [1.940529, 3.007063, 14.906613], [10.126697, 2.059225, 13.347566], [0.31, 2.061713, 16.467942], [-1.320529, 3.007063, 14.906613], [0.31, 2.061713, 13.345284], [5.220502, 4.891817, 16.467942], [3.582232, 5.837673, 14.906613], [5.220502, 4.891817, 13.345284], [8.488426, 4.891817, 16.467942], [6.854464, 5.831221, 14.906613], [8.488426, 4.891817, 13.345284], [3.582232, 2.059225, 16.465659], [8.484993, 3.007063, 14.906613], [3.582232, 2.059225, 13.347566], [6.854464, 2.061713, 16.467942], [5.223935, 3.007063, 14.906613], [6.854464, 2.061713, 13.345284], [-4.596194, 10.559489, 16.467942], [0.31, 0.17, 14.906613], [-4.596194, 10.559489, 13.345284], [-1.328271, 10.559489, 16.467942], [-2.962233, 11.498894, 14.906613], [-1.328271, 10.559489, 13.345284], [6.854465, 7.726897, 16.465659], [-1.331704, 8.674735, 14.906613], [6.854465, 7.726897, 13.347566], [-2.962232, 7.729385, 16.467942], [-4.592761, 8.674735, 14.906613], [-2.962232, 7.729385, 13.345284], [1.94827, 10.559489, 16.467942], [6.854464, 0.17, 14.906613], [1.94827, 10.559489, 13.345284], [5.216193, 10.559489, 16.467942], [3.582232, 11.498894, 14.906613], [5.216193, 10.559489, 13.345284], [0.31, 7.726897, 16.465659], [5.212761, 8.674735, 14.906613], [0.31, 7.726897, 13.347566], [3.582232, 7.729385, 16.467942], [1.951703, 8.674735, 14.906613], [3.582232, 7.729385, 13.345284]]}, "relaxed": {"symbols": ["S", "Zr", "Se", "S", "Zr", "Se", "S", "Zr", "Se", "S", "Zr", "Se", "S", "Zr", "Se", "S", "Zr", "Se", "S", "Zr", "Se", "S", "Zr", "Se", "S", "Zr", "Se", "S", "Zr", "Se", "S", "Zr", "Se", "S", "Zr", "Se", "S", "Zr", "Se", "S", "Mo", "S", "S", "W", "S", "S", "W", "S", "S", "W", "S", "S", "Mo", "S", "S", "W", "S", "S", "W", "S", "S", "W", "S", "S", "Mo", "S", "S", "W", "S", "S", "W", "S", "S", "W", "S", "S", "Mo", "S", "S", "W", "S", "S", "W", "S", "S", "W", "S"], "cell": [[13.088929, 0.0, 0.0], [-6.544465, 11.335345, 0.0], [0.0, 0.0, 23.532909]], "positions": [[-1.511869, 9.009184, 7.000117], [-3.021931, 10.463631, 8.436498], [-3.527749, 8.433666, 10.094403], [2.013014, 8.139054, 7.000083], [0.50221, 9.591222, 8.435274], [-0.003832, 7.555242, 10.087738], [5.538394, 7.265651, 7.000095], [4.028553, 8.720069, 8.436216], [3.523511, 6.679273, 10.095907], [9.061126, 6.396302, 7.001089], [7.550984, 7.847546, 8.436537], [7.046631, 5.813378, 10.101801], [-0.502734, 5.521103, 7.000207], [-2.013175, 6.973931, 8.435611], [-2.521945, 4.941598, 10.098014], [3.018018, 4.649358, 7.001293], [1.51098, 6.104641, 8.43604], [1.003331, 4.066758, 10.099362], [6.544444, 3.778733, 7.000055], [5.034357, 5.230478, 8.435139], [4.532682, 3.198408, 10.100417], [10.068011, 2.905868, 7.000298], [8.55637, 4.360562, 8.435384], [8.058712, 2.326542, 10.098582], [0.503068, 2.03403, 7.000087], [-1.006822, 3.486957, 8.437814], [11.579851, 1.452327, 10.101825], [4.027032, 1.164533, 7.000376], [2.516465, 2.615856, 8.437775], [2.014244, 0.584824, 10.100421], [7.553703, 0.289908, 7.001255], [6.041543, 1.745697, 8.43526], [-1.003754, 11.04944, 10.089612], [4.532407, 10.75444, 7.0], [9.565325, 0.872524, 8.437218], [2.521584, 10.16956, 10.09182], [-5.035025, 9.883564, 7.000013], [-0.000119, 0.000177, 8.438229], [6.041525, 9.299277, 10.100445], [-1.320544, 4.888936, 16.530053], [-2.961198, 5.83544, 14.999847], [-1.31631, 4.890416, 13.469603], [1.942722, 4.890727, 16.530122], [0.312552, 5.828641, 15.001376], [1.945746, 4.894247, 13.468864], [10.125284, 2.059376, 16.525505], [1.939233, 3.008184, 14.996626], [10.123555, 2.06076, 13.469556], [0.31122, 2.064014, 16.527566], [-1.318367, 3.006938, 14.99773], [0.311083, 2.065035, 13.463094], [5.223918, 4.890366, 16.528873], [3.583814, 5.8391, 14.999409], [5.223291, 4.891357, 13.465006], [8.486165, 4.890856, 16.529194], [6.855456, 5.828911, 14.997478], [8.486582, 4.889227, 13.465533], [3.579923, 2.059149, 16.525845], [8.482497, 3.007964, 14.997689], [3.580817, 2.056638, 13.470463], [6.854954, 2.065084, 16.529811], [5.224157, 3.007986, 14.998928], [6.849513, 2.063876, 13.468982], [-4.593971, 10.557517, 16.529464], [0.30984, 0.169931, 14.996475], [-4.593256, 10.552755, 13.467379], [-1.331381, 10.55925, 16.532909], [3.580999, 0.160909, 14.999963], [-1.332896, 10.553569, 13.477838], [6.852932, 7.726343, 16.525596], [-1.333159, 8.674337, 15.004433], [6.855188, 7.72539, 13.4692], [-2.96184, 7.73086, 16.531262], [-4.590914, 8.673472, 14.99973], [-2.958863, 7.727605, 13.47342], [1.951454, 10.558887, 16.532467], [6.852387, 0.17082, 15.003154], [1.945745, 10.560649, 13.477038], [5.214497, 10.559542, 16.529151], [10.126612, 0.163298, 14.998893], [5.210987, 10.560365, 13.466129], [0.309115, 7.726142, 16.530427], [5.212403, 8.677431, 14.998198], [0.312983, 7.728151, 13.483877], [3.584536, 7.732192, 16.530549], [1.954252, 8.676985, 15.004838], [3.582333, 7.738018, 13.471243]]}}, "run_times": ["r²SCAN+rVV10 relaxation of a free sheet in VASP, on 9×9 k-points (3 atoms): 398 s on 16 vCPUs (AMD EPYC).", "r²SCAN and HSE06 bands of a free sheet in VASP, on 12×12 k-points (3 atoms): 125 s on 16 vCPUs (Intel Xeon).", "r²SCAN bands of a free sheet with spin–orbit coupling in VASP, on 24×24 k-points (3 atoms): 272 s on 16 vCPUs (AMD EPYC).", "r²SCAN+rVV10 relaxation of a free sheet in VASP, on 5×5 k-points (12 atoms): 1,694 s on 16 vCPUs (AMD EPYC).", "r²SCAN and HSE06 bands of a free sheet in VASP, on 6×6 k-points (12 atoms): 238 s on 60 vCPUs (Intel Xeon).", "r²SCAN bands of a free sheet with spin–orbit coupling in VASP, on 6×6 k-points (12 atoms): 165 s on 60 vCPUs (Intel Xeon).", "r²SCAN+rVV10 search for the stack's spacing in VASP, on 2×2 k-points (87 atoms): 6,316 s on 60 vCPUs (AMD EPYC).", "r²SCAN+rVV10 relaxation of the stack in VASP, on 2×2 k-points (87 atoms): 2,732 s on 60 vCPUs (AMD EPYC).", "r²SCAN+rVV10 energy and dipole of the stack in VASP, on 2×2 k-points (87 atoms): 716 s on 60 vCPUs (Intel Xeon).", "r²SCAN+rVV10 energy and dipole of the stack's lower sheet in VASP, on 2×2 k-points (39 atoms): 485 s on 60 vCPUs (AMD EPYC).", "r²SCAN+rVV10 energy and dipole of the stack's upper sheet in VASP, on 2×2 k-points (48 atoms): 782 s on 60 vCPUs (AMD EPYC)."]}